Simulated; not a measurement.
{"formula": "PdAuSb", "space_group": "I4mm", "property": "relaxed structure and formation energy", "method": {"name": "r²SCAN", "program": "dft", "known_error": "On compounds other than oxides and halides in our tests, it missed measured formation enthalpies by 0.06 eV per atom and volumes by 1.6% on average. Its competing phases and elements may have used any of our builds. Put on one zero, their energies agreed within 0.13 meV per atom in nine of ten, but about one magnetic run in fifty ended in another state."}, "notes": ["A learned potential took the relaxation's first steps, and DFT finished it. No distortion of lower symmetry was looked for, except any that an order of spins or orbitals brings, so the crystal may be unstable against one.", "The values with spin–orbit coupling rest on a further run, with no atom moved. All the others leave it out.", "The hull is built from a list of measured and predicted phases of these elements, in the same method. Most of those were relaxed by a learned potential and then loosely by DFT, which in a few left the potential's cell as it was.", "In our tests the cohesive energies of 22 transition metals missed by 0.4 eV per atom on average, and a compound carries its elements' errors in proportion.", "The states at the Fermi level are averaged over about 0.1 eV.", "The formation energy is relative to fcc Pd (ferromagnetic in r²SCAN, unlike the real metal; the moments lower that metal by about 10 meV per Pd atom), fcc Au and rhombohedral Sb.", "Our list of phases has no other structure of this formula, so none was compared."], "structure": {"cell": {"a": 3.633, "c": 8.533}, "sites": [["Pd", "2a", 0, 0, 0], ["Au", "2a", 0, 0, 0.3324], ["Sb", "2a", 0, 0, 0.6532]], "relaxed_in": "r²SCAN", "before_relaxation": {"source": "a calculated one from the Alexandria database", "space_group": "I4mm", "cell": {"a": 3.63, "c": 8.732}, "sites": [["Pd", "2a", 0, 0, 0], ["Au", "2a", 0, 0, 0.3323], ["Sb", "2a", 0, 0, 0.6529]]}}, "values": {"formation_energy_eV_per_atom": -0.154, "energy_above_hull_meV_per_atom": 133, "cohesive_energy_eV_per_atom": 3.51, "band_gap_eV": 0.0, "states_at_fermi_level_per_eV_per_atom": 0.35, "unenhanced_sommerfeld_coefficient_mJ_per_K2_per_mol_of_atoms": 0.83, "density_g_per_cm3": 12.54, "volume_Å3_per_atom": 18.77, "magnetic_order": "none", "formation_energy_with_spin_orbit_eV_per_atom": -0.145, "band_gap_with_spin_orbit_eV": 0.0, "states_at_fermi_level_with_spin_orbit_per_eV_per_atom": 0.34, "dimensions_of_bonding": 3, "is_polar": true, "nearest_neighbours_Å": {"Au–Sb": 2.74, "Pd–Au": 2.84}, "neighbours": {"Pd": "5 Au (1 at 2.84 and 4 at 2.94 Å) and 5 Sb (4 at 2.88 and 1 at 2.96 Å)", "Au": "5 Sb (1 at 2.74 and 4 at 2.99 Å) and 5 Pd (1 at 2.84 and 4 at 2.94 Å)", "Sb": "5 Au (1 at 2.74 and 4 at 2.99 Å) and 5 Pd (4 at 2.88 and 1 at 2.96 Å)"}, "shortest_distances_of_other_pairs_Å": {"Pd–Pd": 3.63, "Au–Au": 3.63, "Sb–Sb": 3.63}, "lowest_mixture_of_other_formulas": [{"formula": "PdSb", "space_group": "P6_3/mmc", "share_of_atoms": 0.667, "formation_energy_eV_per_atom": -0.429, "structure_is_from": "the Materials Project"}, {"formula": "Au", "share_of_atoms": 0.333}], "energy_above_that_mixture_meV_per_atom": 133}, "notes_on_the_results": {"notes": ["No lower state came from starting with parallel spins."]}, "run_times": {"relaxation_and_ground_state": ["The learned potential PET-MAD, first guess at the structure, which DFT may not use (3 atoms): 15 s on 4 vCPUs (AMD EPYC).", "r²SCAN single point, 4 runs (3 atoms): from 7 s (600 k-points, light settings) to 9 s (600 k-points, spin-polarised, light settings) on 4 vCPUs (Intel Xeon), summing to 33 s.", "r²SCAN relaxation (3 atoms, 600 k-points, 6 steps): 12 s on 4 vCPUs (Intel Xeon).", "r²SCAN relaxation (3 atoms, 3,888 k-points, 8 steps): 22 s on 16 vCPUs (Intel Xeon).", "r²SCAN single point with band energies (3 atoms, 864 k-points, bands at 336 k-points): 19 s on 4 vCPUs (Intel Xeon).", "r²SCAN single point with density of states (3 atoms, 3,087 k-points): 24 s on 4 vCPUs (Intel Xeon).", "r²SCAN+SOC single point with density of states (3 atoms, 3,087 k-points): 18 s on 16 vCPUs (AMD EPYC).", "Together these used 18 vCPU-minutes."]}}